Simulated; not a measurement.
{"formula": "V5Mo5Si6", "space_group": "Amm2", "property": "electric field gradients and quadrupole couplings", "method": {"name": "r²SCAN", "program": "dft", "known_error": "In our tests on 74 crystals, none a known magnet or with a U, 83 quadrupole couplings lay typically 10% from the measured ones, but small ones can be far off, and in four salts with nearly degenerate d orbitals Fe's Mössbauer splittings were mostly 1.6 to 3 times too large."}, "notes": ["The gradients are for atoms at rest. Vzz is the tensor's principal value of largest size. A coupling is the size of eQVzz/h, for the isotope's tabulated quadrupole moment Q (Stone, IAEA, INDC(NDS)-0833, 2021). A site's number counts its element's sites in the structure's order.", "The gradients are those of the magnetic state, whose order, uneven filling of the orbitals or slight distortion can give a site a gradient or an asymmetry that the structure's symmetry forbids. Where it makes a site's atoms differ, the largest is given. An NQR line leaves out the hyperfine field of that order, which would split it."], "caution": "The crystal's structure or ground state is in some doubt; see the notes after the results.", "values": {"sites": {"V1": {"Vzz_1e21_V_per_m2": -0.65, "asymmetry": 0.75, "Vzz_axis": "along b (towards a neighbouring Si)", "isotope": "51V", "quadrupole_coupling_size_MHz": 0.811, "highest_NQR_line_MHz": 0.163}, "V2": {"Vzz_1e21_V_per_m2": -4.0, "asymmetry": 0.1, "Vzz_axis": "along a (towards a neighbouring V)", "isotope": "51V", "quadrupole_coupling_size_MHz": 5.03, "highest_NQR_line_MHz": 1.08}, "Mo1": {"Vzz_1e21_V_per_m2": -2.09, "asymmetry": 0.45, "isotope": "95Mo", "quadrupole_coupling_size_MHz": 1.11, "highest_NQR_line_MHz": 0.321}, "Mo2": {"Vzz_1e21_V_per_m2": -1.21, "asymmetry": 0.49, "isotope": "95Mo", "quadrupole_coupling_size_MHz": 0.641, "highest_NQR_line_MHz": 0.184}, "Mo3": {"Vzz_1e21_V_per_m2": 0.94, "asymmetry": 0.56, "isotope": "95Mo", "quadrupole_coupling_size_MHz": 0.499, "highest_NQR_line_MHz": 0.142}, "Si1": {"Vzz_1e21_V_per_m2": 3.63, "asymmetry": 0.61}, "Si2": {"Vzz_1e21_V_per_m2": 3.95, "asymmetry": 0.41}, "Si3": {"Vzz_1e21_V_per_m2": 3.24, "asymmetry": 0.6}, "Si4": {"Vzz_1e21_V_per_m2": 3.4, "asymmetry": 0.49}}}, "structure": {"cell": {"a": 4.845, "b": 12.43, "c": 7.18}, "sites": [["V", "2a", 0, 0, 0], ["V", "8f", 0.2487, 0.167, 0.2545], ["Mo", "2b", 0.5, 0, 0.5095], ["Mo", "4d", 0, 0.1229, 0.631], ["Mo", "4e", 0.5, 0.122, 0.8791], ["Si", "2a", 0, 0, 0.3515], ["Si", "2b", 0.5, 0, 0.1549], ["Si", "4d", 0, 0.1981, 0.955], ["Si", "4e", 0.5, 0.2001, 0.5545]], "relaxed_in": "r²SCAN", "starting_structure": "a calculated one from the Alexandria database"}, "ground_state": {"method": "r²SCAN", "program": "dft", "energy_above_hull_meV_per_atom": 0, "magnetic_order": "antiferromagnetic", "kind_of_order_is_decided_in_this_method": false}, "notes_on_the_results": {"notes": ["By Löwdin's projections, V1's d orbitals hold 3.96 electrons, and dxy + dx²−y² − (dxz + dyz)/2 − dz² is −0.03, with z along the axis of Vzz; V2's d orbitals hold 4.08 electrons, and dxy + dx²−y² − (dxz + dyz)/2 − dz² is −0.13, with z along the axis of Vzz. These counts move charge from anions to cations, so they compare only between sites with like neighbours, and to about 0.03 electron. A positive imbalance makes Vzz more positive, but uneven p orbitals, which aren't counted, often outweigh it.", "At Mo1, Mo2, Mo3, Si1, Si2, Si3 and Si4, a coarser mesh of k-points may change the gradient by up to a quarter, or by 0.04 × 10²¹ V/m² where it is small.", "The remaining notes are on the crystal's structure and ground state.", "The magnetic order is undecided, since the lowest states are too close to rank with confidence. DFT often gives a metal weak moments that the real one lacks, so this one's may not be real."]}, "run_times": {"this_property": ["r²SCAN single point with electric field gradients, 2 runs (32 atoms, spin-polarised): 2.3 min (144 k-points) and 3.6 min (240 k-points) on 16 vCPUs (AMD EPYC).", "r²SCAN single point (32 atoms, 245 k-points, spin-polarised): 3.9 min on 16 vCPUs (AMD EPYC).", "Together these used 2.6 vCPU-hours."]}}